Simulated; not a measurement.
{"formula": "NiCu5Al2", "space_group": "P4/mmm", "property": "relaxed structure and formation energy", "method": {"name": "r²SCAN", "program": "dft", "known_error": "On alloys and other crystals with few anions or none in our tests, it missed measured formation enthalpies by 0.05 eV per atom and volumes by 1.5% on average. Its competing phases and elements may have used any of our builds. Put on one zero, their energies agreed within 0.13 meV per atom in nine of ten, but about one magnetic run in fifty ended in another state."}, "notes": ["The hull is built from a list of measured and predicted phases of these elements, in the same method. Most of those were relaxed by a learned potential and then loosely by DFT, which in a few left the potential's cell as it was.", "In our tests the cohesive energies of 22 transition metals missed by 0.4 eV per atom on average, and a compound carries its elements' errors in proportion.", "The states at the Fermi level are averaged over about 0.1 eV.", "A label such as Cu1 counts that element's sites, in the structure's order.", "The formation energy is relative to ferromagnetic fcc Ni, fcc Cu and fcc Al."], "caution": "Some of these results are doubtful; see the notes after them.", "values": {"formation_energy_eV_per_atom": -0.23, "energy_above_hull_meV_per_atom": 41, "cohesive_energy_eV_per_atom": 4.14, "band_gap_eV": 0.0, "states_at_fermi_level_per_eV_per_atom": 0.37, "unenhanced_sommerfeld_coefficient_mJ_per_K2_per_mol_of_atoms": 0.88, "density_g_per_cm3": 7.54, "volume_Å3_per_atom": 11.84, "magnetic_order": "none", "dimensions_of_bonding": 3, "is_polar": false, "nearest_neighbours_Å": {"Cu–Al": 2.51, "Cu–Cu": 2.51, "Ni–Al": 2.51}, "neighbours": {"Ni": "4 Al at 2.51 Å and 8 Cu at 2.58 Å [cuboctahedron]", "Cu1": "4 Al at 2.51 Å and 8 Cu at 2.59 Å [cuboctahedron]", "Cu2": "6 Cu (4 at 2.51 and 2 at 2.59 Å), 2 Ni at 2.58 Å and 4 Al (2 at 2.58 and 2 at 2.59 Å) [cuboctahedron]", "Al1": "12 Cu (4 at 2.51 and 8 at 2.59 Å) [cuboctahedron]", "Al2": "4 Ni at 2.51 Å and 8 Cu at 2.58 Å [cuboctahedron]"}, "shortest_distances_of_other_pairs_Å": {"Ni–Ni": 3.55, "Al–Al": 3.55}, "lowest_mixture_of_other_formulas": [{"formula": "Cu5Al", "space_group": "P-62m", "share_of_atoms": 0.75, "formation_energy_eV_per_atom": -0.137, "structure_is_from": "Alexandria"}, {"formula": "NiAl", "space_group": "Pm-3m", "share_of_atoms": 0.25, "formation_energy_eV_per_atom": -0.676, "structure_is_from": "the Materials Project"}], "energy_above_that_mixture_meV_per_atom": 41}, "structure": {"cell": {"a": 3.554, "c": 7.503}, "sites": [["Ni", "1a", 0, 0, 0], ["Cu", "1d", 0.5, 0.5, 0.5], ["Cu", "4i", 0, 0.5, 0.2491], ["Al", "1b", 0, 0, 0.5], ["Al", "1c", 0.5, 0.5, 0]], "relaxed_in": "r²SCAN", "before_relaxation": {"source": "a calculated one from the Open Quantum Materials Database", "space_group": "P4/mmm", "cell": {"a": 4.086, "c": 5.8}, "sites": [["Ni", "1a", 0, 0, 0], ["Cu", "1d", 0.5, 0.5, 0.5], ["Cu", "4i", 0, 0.5, 0.2492], ["Al", "1b", 0, 0, 0.5], ["Al", "1c", 0.5, 0.5, 0]]}}, "notes_on_the_results": {"notes": ["DFT reaches this structure both by itself and after a learned potential has taken the relaxation's first steps. No distortion of lower symmetry was looked for, except any that an order of spins or orbitals brings, so the crystal may be unstable against one.", "The crystal's relaxation moved far from the starting structure.", "Another structure of this formula, one from Alexandria in space group Pbam, lies 4 meV per atom below the crystal, which counts as a tie, and has nearly the same volume.", "No lower state came from starting with parallel or opposed spins."]}, "run_times": {"relaxation_and_ground_state": ["The learned potential PET-OMat, first guess at the structure, which DFT may not use (8 atoms): 9 s on 4 vCPUs (AMD EPYC).", "r²SCAN single point, 12 runs: from 8 s (8 atoms, 384 k-points, light settings) to 35 s (16 atoms, 192 k-points, spin-polarised, light settings) on 4 vCPUs (Intel Xeon), summing to 3.6 min.", "r²SCAN single point (16 atoms, 192 k-points, spin-polarised, light settings): 12 s on 16 vCPUs (Intel Xeon).", "r²SCAN relaxation, 4 runs (8 atoms): from 13 s (150 k-points, 6 steps) to 30 s (392 k-points, 13 steps) on 4 vCPUs (Intel Xeon), summing to 76 s.", "r²SCAN single point with band energies (8 atoms, 486 k-points, bands at 214 k-points): 27 s on 4 vCPUs (Intel Xeon).", "Together these used 25 vCPU-minutes."]}}